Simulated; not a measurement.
{"formula": "LaRh2SnP", "space_group": "P4/nmm", "property": "Bader charges", "method": {"name": "r²SCAN, with Bader's analysis of the density", "program": "our DFT code", "known_error": "In our tests on over 100 crystals, our DFT code's and VASP's mean charges of an element differed by 0.01 e in the median, and by about 0.3 e at most, in perchlorates, where our DFT code's match a calculation with all the electrons."}, "notes": ["Sites are numbered by element in the order of the structure's list, and are given only where an element's atoms differ by 0.05 e or more.", "A Bader charge is not an oxidation state: in a salt it's usually smaller, and in an alloy it also counts how the atoms share the space.", "Our own script averages the atoms' charges, and gives any maximum of the density on a bond between two like atoms of a non-metal or metalloid to those atoms.", "Electrons between the atoms, as in an electride, count as an atom's unless the density has a maximum there.", "The values leave out spin–orbit coupling."], "values": {"mean_charges_e": {"La": 1.59, "Rh": -0.63, "Sn": 0.13, "P": -0.46}, "charges_of_unlike_sites_e": {"Rh1": -0.29, "Rh2": -0.97}, "mean_basin_volumes_Å3": {"La": 20.3, "Rh": 18.9, "Sn": 20.4, "P": 16.1}}, "structure": {"origin_choice": 2, "cell": {"a": 4.182, "c": 10.822}, "sites": [["La", "2c", 0.25, 0.25, 0.2325], ["Rh", "2a", 0.75, 0.25, 0], ["Rh", "2c", 0.25, 0.25, 0.6661], ["Sn", "2b", 0.75, 0.25, 0.5], ["P", "2c", 0.25, 0.25, 0.8783]], "relaxed_in": "r²SCAN", "starting_structure": "a calculated one from the Open Quantum Materials Database"}, "ground_state": {"method": "r²SCAN", "program": "our DFT code", "energy_above_hull_meV_per_atom": 20, "magnetic_order": "none"}, "run_times": {"this_property": ["Our DFT code, r²SCAN single point with Bader charges (10 atoms, 432 k-points): 30 s on 4 vCPUs (AMD EPYC)."]}}